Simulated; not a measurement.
{"formula": "BaSrPt2Ga4", "space_group": "Amm2", "property": "optical response and colour of a metal", "method": {"name": "r²SCAN", "program": "dft", "known_error": "In our tests on 21 metals, its reflectance near 633 nm missed the measured one by 4 percentage points in the median, but by 19 to 28 in copper, TiN and AuAl₂, and in an earlier test by 38 in VN."}, "notes": ["The spectrum is that of independent particles, without local fields or spin–orbit coupling. The free electrons' damping isn't calculated, but taken as 0.1 eV. The transitions between bands are smeared by 0.1 eV, and their lifetimes, which would smooth peaks and dips, are left out.", "A reflectance is a flat surface's at normal incidence, and the colour is that of its mirror reflection in daylight. They and ε are means over polarisations. The film is free-standing and has that mean ε, and the sunlight is AM1.5G. The sphere is far smaller than the wavelength, and a value for a range is a mean over photon energy.", "The lowest plasmon is taken as the first energy at which ε₁ rises through zero with an ε₂ under 2, or under 5 if that zero is sharp. The strongest peak of energy loss can lie far higher. Over 8 eV ε₁ often grazes zero, so the plasmon can be many eV wide, and another zero could have counted. Its energy hasn't been tested against measurement."], "structure": {"cell": {"a": 7.432, "b": 4.206, "c": 11.682}, "sites": [["Ba", "2a", 0, 0, 0], ["Sr", "2b", 0.5, 0, 0.0998], ["Pt", "2a", 0, 0, 0.2715], ["Pt", "2b", 0.5, 0, 0.8287], ["Ga", "4c", 0.1958, 0, 0.7239], ["Ga", "4c", 0.3119, 0, 0.3727]], "relaxed_in": "r²SCAN", "starting_structure": "a calculated one from the Open Quantum Materials Database"}, "values": {"unscreened_plasma_energy_of_free_electrons_eV": 3.96, "least_unscreened_plasma_energy_over_polarisations_eV": 3.34, "polarisation_of_plasmon_and_onset": "along b", "lowest_plasmon_eV": 12.04, "interband_onset_eV": null, "reflectance_percent": {"450 nm": 40, "550 nm": 53, "633 nm": 59, "650 nm": 59}, "permittivity_at_633_nm": {"ε1": -7.0, "ε2": 15}, "interband_ε2": {"0.5 eV": 54, "0.75 eV": 32, "1 eV": 29, "1.25 eV": 25, "1.5 eV": 21, "2 eV": 14, "3 eV": 8.7, "5 eV": 5.3}, "plasmonic_quality_−ε1/ε2_at_633_nm": 0.47, "colour_CIELAB": {"L*": 78, "a*": 1, "b*": 13, "C*": 13}, "sunlight_absorbed_by_an_opaque_piece_percent": 42, "daylight_through_a_10_nm_film_percent": 37, "width_of_hyperbolic_range_eV": 0.0, "absorption_of_a_small_sphere_in_water_um2_per_um3": {"400 to 700 nm": 25, "700 to 1350 nm": 6.1}, "mean_interband_ε2_from_800_to_2500_nm": 31}, "ground_state": {"method": "r²SCAN", "program": "dft", "energy_above_hull_meV_per_atom": 32, "magnetic_order": "none"}, "notes_on_the_results": {"notes": ["The free electrons' plasma energy is 3.96 eV (4.0 along a, 4.4 along b and 3.3 along c). The plasmon is given for light polarised along b, where the crystal conducts best. That polarisation's ε₁ first rises through zero at 2.87 eV, but with an ε₂ of 9.1 that is too damped to count as a plasmon. The lowest zero that is sharp, or has little loss, is the plasmon at 12.04 eV.", "For light polarised along b, the ε₂ of the transitions between bands is already over 1 at 0.3 eV, the lowest energy that is looked at, so no onset is given. A clear window, in which it stays under 1 just above the plasmon, is looked for only where the plasmon lies under 5 eV.", "At 633 nm, by axis, ε is −6.4 + 13i along a, −11 + 20i along b and −3.7 + 12i along c. Depending on the polarisation, it reflects 59% along a, 66% along b and 52% along c, a contrast of 13 points by the unrounded values.", "The absorption of a small sphere of it in water has no strong, clear peak between 0.5 and 5 eV, but rises to 81 μm² per μm³ by 5 eV. The sphere's plasmon needs ε₁ near −3.5 and a small ε₂.", "From 2.94 eV to 7.29 eV, ε₁ is negative for one polarisation and positive for another, and that is the widest of several such stretches. But to count as hyperbolic it has to be larger in size than ε₂ in both, and no such range is 0.05 eV wide. Within that stretch it comes nearest at 5.16 eV, where ε is −2.8 + 4.4i along a, −2.2 + 5.6i along b and 2.3 + 5.1i along c."]}, "run_times": {"this_property": ["r²SCAN single point with independent-particle optics (8 atoms, 320 k-points, 80-point k-mesh for the optics, 128 bands, k·p interpolation between the k-points): 2.1 min on 4 vCPUs (AMD EPYC)."]}}